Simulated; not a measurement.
{"formula": "Co4RhPd", "space_group": "F-43m", "property": "Bader charges", "method": {"name": "r²SCAN, with Bader's analysis of the density", "program": "our DFT code", "known_error": "In our tests on over 100 crystals, our DFT code's and VASP's mean charges of an element differed by 0.01 e in the median, and by about 0.3 e at most, in perchlorates, where our DFT code's match a calculation with all the electrons."}, "notes": ["A Bader charge is not an oxidation state: in a salt it's usually smaller, and in an alloy it also counts how the atoms share the space.", "Our own script averages the atoms' charges, and gives any maximum of the density on a bond between two like atoms of a non-metal or metalloid to those atoms.", "Electrons between the atoms, as in an electride, count as an atom's unless the density has a maximum there.", "The remaining notes are on the crystal's structure and ground state.", "r²SCAN puts the magnetic metals Cr, Fe and Co too low in energy beside many of their compounds, so one that has been made can seem unstable, most of all where that element is among its competing phases.", "r²SCAN can give a metal moments that are too large, or that the real one lacks, and can choose the wrong order."], "caution": "The crystal's structure or ground state is in some doubt; see the notes after the results.", "structure": {"cell": {"a": 6.642}, "sites": [["Co", "16e", 0.6253, 0.6253, 0.6253], ["Rh", "4a", 0, 0, 0], ["Pd", "4c", 0.25, 0.25, 0.25]], "relaxed_in": "r²SCAN", "starting_structure": "a calculated one from the Alexandria database"}, "values": {"mean_charges_e": {"Co": 0.16, "Rh": -0.31, "Pd": -0.34}, "mean_basin_volumes_Å3": {"Co": 10.4, "Rh": 15.9, "Pd": 15.6}}, "ground_state": {"method": "r²SCAN", "program": "our DFT code", "energy_above_hull_meV_per_atom": 13, "magnetic_order": "ferromagnetic"}, "notes_on_the_results": {"notes": ["The remaining notes are on the crystal's structure and ground state.", "The ground state leaves out spin–orbit coupling, which is strong on Rh, and can change or remove the moments, and with them the order and any gap."]}, "run_times": {"this_property": ["Our DFT code, r²SCAN single point with Bader charges (6 atoms, 11×11×11 k-mesh, spin-polarised): 51 s on 4 vCPUs (AMD EPYC)."]}}